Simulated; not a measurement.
{"formula": "Rh2VIn", "space_group": "P4/mmm", "property": "magnetic ground state among collinear orders", "method": {"name": "r²SCAN", "program": "dft", "known_error": "On metals of V to Ni other than oxides and halides in our tests, it told rightly whether a magnet has a net moment or is an antiferromagnet in 82 of 96, made strong magnets' net moments 14% too large on average, and gave moments to 13 of 22 that have no magnetic order. Its competing phases and elements may have used any of our builds. Put on one zero, their energies agreed within 0.13 meV per atom in nine of ten, but about one magnetic run in fifty ended in another state."}, "notes": ["The moments are spins alone, and a site's is that within a sphere whose radius is about 0.4 of its atom's shortest bond.", "Plain r²SCAN's moments in the antiferromagnetic metals that we tested were about right where the measured ones are large, but 1 to 2 μB too high where those are about 2 μB or less. Plain r²SCAN also gives moments, small or large, to many metals that have no magnetic order."], "caution": "Some of these results are doubtful; see the notes after them.", "values": {"magnetic_order": "antiferromagnetic", "kind_of_order_is_decided_in_this_method": true, "net_moment_μB_per_formula_unit": 0.0, "site_moments_μB": {"V": [0.94, -0.94]}, "list_of_orders": [{"order": "spins opposed in none of the V–V pairs at 2.91 Å and all at 7.12 Å", "energy_meV_per_magnetic_atom": -10.9}, {"order": "spins opposed in none of the V–V pairs at 2.91 Å and half at 7.12 Å", "energy_meV_per_magnetic_atom": -3.6}, {"order": "parallel spins", "energy_meV_per_magnetic_atom": 0}, {"order": "the ground state's order (spins opposed in 1/4 of the V–V pairs at 2.91 Å and none at 7.12 Å)", "energy_meV_per_magnetic_atom": 16.0}]}, "structure": {"cell": {"a": 2.909, "c": 7.116}, "sites": [["Rh", "2g", 0, 0, 0.2244], ["V", "1c", 0.5, 0.5, 0], ["In", "1d", 0.5, 0.5, 0.5]], "relaxed_in": "r²SCAN", "starting_structure": "a calculated one from the Alexandria database"}, "ground_state": {"method": "r²SCAN", "program": "dft", "energy_above_hull_meV_per_atom": 20}, "notes_on_the_results": {"notes": ["By their coarse meshes of k-points, the list's energies can be several meV off.", "Spins are opposed in 1/4 of the V–V pairs at 2.91 Å and in half at 4.11 Å. The spins form (100) layers 2.9 Å apart, two up and two down.", "This is the lowest state found from ten collinear starts. The list's distances and energies, per V, are from rougher runs with fewer k-points, on the structure relaxed from parallel spins. With the two compared states relaxed and with the full k-points, this state lies 12.4 meV per V below parallel spins. The order that is lowest in the list ends 1.3 meV per V above this one. The list leaves out further states, from +30 up.", "In its magnetic order, a distortion shifts atoms by up to 0.09 Å, which is averaged out in the structure that is given."]}}